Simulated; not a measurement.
{"formula": "La4Fe3Al16", "space_group": "P4/mmm", "property": "magnetic moments under pressure", "method": {"name": "r²SCAN, from cells of slightly less and more volume with the shape and atoms relaxed, at 0 K", "program": "dft", "known_error": "In our tests of r²SCAN on three strongly magnetic metals, the net moment's fall with pressure was within 12% of the measured one in two of them, but three times too small in YFe₂, and in 29 crystals whose d ln m/d ln V was 1 or more, another meta-GGA found no magnetic order in half, and typically differed by a factor of two in the rest."}, "notes": ["The remaining notes are on the crystal's structure and ground state.", "r²SCAN puts the magnetic metals Cr, Fe and Co too low in energy beside many of their compounds, so one that has been made can seem unstable, most of all where that element is among its competing phases.", "r²SCAN can give a metal moments that are too large, or that the real one lacks, and can choose the wrong order."], "caution": "The crystal's structure or ground state is in some doubt; see the notes after the results.", "values": {"log_moment_slope_with_log_volume": 1.3, "hydrostatic_bulk_modulus_GPa": 75.9}, "structure": {"cell": {"a": 6.224, "c": 11.561}, "sites": [["La", "4i", 0, 0.5, 0.1922], ["Fe", "1a", 0, 0, 0], ["Fe", "2e", 0, 0.5, 0.5], ["Al", "2g", 0, 0, 0.2201], ["Al", "2h", 0.5, 0.5, 0.1949], ["Al", "4j", 0.2813, 0.2813, 0], ["Al", "8r", 0.248, 0.248, 0.3877]], "relaxed_in": "r²SCAN", "starting_structure": "a guess, made by putting other elements into a known structure and scaling its cell"}, "ground_state": {"method": "r²SCAN", "program": "dft", "energy_above_hull_meV_per_atom": 105, "magnetic_order": "antiferromagnetic"}, "notes_on_the_results": {"notes": ["With 2% less and more volume (steps of 0.02 in ln V), and the shape and atoms relaxed, in the same magnetic order, the pressure changes by +1.58 and −1.45 GPa, which is a bulk modulus of 75.9 GPa. Each 1% of volume changes a by 0.34% and c by 0.33%.", "The integral of the spin density's size, which is 0.38 μB per atom, changes by −2.65% when squeezed and by +2.56% when stretched, so d ln m/d ln V is 1.30.", "The remaining notes are on the crystal's structure and ground state.", "In its magnetic order, a distortion shifts atoms by up to 0.01 Å, which is averaged out in the structure that is given."]}, "run_times": {"this_property": ["r²SCAN relaxation in a fixed cell, 5 runs (46 atoms, 128 k-points, spin-polarised): from 85 s (1 step) to 5.3 min (4 steps) on 16 vCPUs (Intel Xeon), summing to 16 min."]}}